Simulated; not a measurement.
{"formula": "CsErGeSe3", "space_group": "P2_1/m", "property": "relaxed structure and formation energy", "method": {"name": "r²SCAN+rVV10", "program": "our DFT code"}, "notes": ["A learned potential took the relaxation's first steps, and DFT finished it. No distortion of lower symmetry was looked for, except any that an order of spins or orbitals brings, so the crystal may be unstable against one.", "The hull is built from a list of measured and predicted phases of these elements, in the same method. Most of those were relaxed by a learned potential and then loosely by DFT, which in a few left the potential's cell as it was.", "A label such as Se1 counts that element's sites, in the structure's order.", "Our list of phases has no other structure of this formula, so none was compared.", "Er is calculated as trivalent, with its 4f electrons held in the core, so their moment and levels are left out. Its PAW file is pslibrary's, regenerated with an added f projector that was set by agreement with VASP.", "Holding 4f in the core leaves false steps in formation energy from one lanthanide to the next. The energy above the hull mostly cancels these steps. A frozen 4f shell overstates the lanthanides' contraction. In our r²SCAN tests against measured cells, insulators' volumes were typically 2% too large with Pr or Nd and 1 to 2% too small with Dy to Tm, against 0.5% too large with Y, La or Lu.", "The gap in r²SCAN+rVV10 is typically 20 to 30% too narrow, by our tests."], "values": {"formation_energy_eV_per_atom": -1.448, "energy_above_hull_meV_per_atom": 18, "band_gap_eV": 1.2, "gap_is_direct": false, "least_direct_gap_eV": 1.27, "density_g_per_cm3": 5.33, "volume_Å3_per_atom": 31.64, "magnetic_order_without_4f_moments": "none", "dimensions_of_bonding": 3, "is_polar": false, "nearest_neighbours_Å": {"Ge–Se": 2.44, "Er–Se": 2.79, "Cs–Se": 3.58}, "neighbours": {"Cs": "7 Se at 3.58 to 3.80 Å and 1 Ge at 3.67 Å", "Er": "6 Se at 2.79 to 2.86 Å [ErSe₆ octahedron, angles 86 to 92°]", "Ge": "3 Se (1 at 2.44 and 2 at 2.64 Å) [GeSe₃ trigonal pyramid]", "Se1": "1 Ge at 2.44 Å, 2 Er at 2.85 Å and 2 Cs at 3.65 Å", "Se2": "3 Er (1 at 2.79 and 2 at 2.80 Å) and 2 Cs at 3.58 Å", "Se3": "2 Ge at 2.64 Å, 1 Er at 2.86 Å and 3 Cs (1 at 3.71 and 2 at 3.80 Å)"}, "shortest_distances_of_other_pairs_Å": {"Ge–Ge": 2.94, "Er–Ge": 3.72, "Er–Er": 3.95}, "lowest_mixture_of_other_formulas": [{"formula": "CsEr3Se5", "space_group": "Pnma", "share_of_atoms": 0.5, "formation_energy_eV_per_atom": -2.147, "structure_is_from": "the Materials Project"}, {"formula": "CsGeSe2", "space_group": "Pnma", "share_of_atoms": 0.444, "formation_energy_eV_per_atom": -0.883, "structure_is_from": "Alexandria"}, {"formula": "Ge", "share_of_atoms": 0.056}], "energy_above_that_mixture_meV_per_atom": 18}, "structure": {"cell": {"a": 9.054, "b": 4.009, "c": 11.356, "beta": 112.92}, "sites": [["Cs", "2e", 0.2299, 0.25, 0.2759], ["Er", "2e", 0.6303, 0.25, 0.156], ["Ge", "2e", 0.1262, 0.25, 0.5578], ["Se", "2e", 0.1266, 0.25, 0.773], ["Se", "2e", 0.6029, 0.25, 0.9027], ["Se", "2e", 0.6753, 0.25, 0.4196]], "relaxed_in": "r²SCAN+rVV10", "before_relaxation": {"source": "a calculated one from the Alexandria database", "space_group": "P2_1/m", "cell": {"a": 9.242, "b": 4.077, "c": 11.527, "beta": 112.39}, "sites": [["Cs", "2e", 0.2334, 0.25, 0.2762], ["Er", "2e", 0.6332, 0.25, 0.1535], ["Ge", "2e", 0.1269, 0.25, 0.563], ["Se", "2e", 0.127, 0.25, 0.7783], ["Se", "2e", 0.595, 0.25, 0.8991], ["Se", "2e", 0.6789, 0.25, 0.4156]]}}, "notes_on_the_results": {"notes": ["Through its 6 Se, Er shares edges with 4 Er and 2 Ge. Through its 3 Se, Ge shares edges with 2 Er, and corners with 2 Ge (Ge–Se–Ge 99°). That count leaves out Cs.", "The formation energy is relative to bcc Cs, hcp Er (taken without spin, though weak 5d moments would lower that metal by about 20 meV per atom in r²SCAN with 4f frozen), diamond Ge and trigonal Se.", "No moments survive from a start with parallel spins.", "The band gap is indirect, from a point near k = (0.04, 0.09, −0.04) to Γ. At their nearest, the two edges' k-points lie 0.15 Å⁻¹ apart. The least direct gap lies at Γ. Here k is in the reciprocal axes of the conventional cell."], "on_the_method": {"known_error": "On compounds with a large volume per atom in our tests, it missed measured formation enthalpies by 0.06 eV per atom and volumes by 1.7% on average. Its competing phases and elements may have used any of our builds. Put on one zero, their energies agreed within 0.13 meV per atom in nine of ten, but about one magnetic run in fifty ended in another state."}}, "run_times": {"relaxation_and_ground_state": ["The learned potential PET-OMat, first guess at the structure, which DFT may not use (12 atoms): 11 s on 4 vCPUs (Intel Xeon).", "Our DFT code, r²SCAN+rVV10 single point (12 atoms, 30 k-points, spin-polarised): 22 s on 4 vCPUs (Intel Xeon).", "Our DFT code, r²SCAN+rVV10 single point (12 atoms, 120 k-points): 21 s on 16 vCPUs (Intel Xeon).", "Our DFT code, r²SCAN+rVV10 relaxation (12 atoms, 30 k-points, 7 steps): 10 s on 16 vCPUs (AMD EPYC).", "Our DFT code, r²SCAN+rVV10 single point with band energies, 2 runs (12 atoms, 30 k-points): 10 s (bands at 34 k-points) and 15 s (bands at 69 k-points) on 16 vCPUs (Intel Xeon).", "Our DFT code, r²SCAN+rVV10 single point with band energies (12 atoms, 30 k-points, bands at 15 k-points): 21 s on 4 vCPUs (Intel Xeon).", "Together these used 19 vCPU-minutes."]}}